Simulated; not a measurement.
{"formula": "Be4Si2O7(OH)2", "space_group": "Cmc2_1", "property": "relaxed structure and ground state", "method": {"name": "LAK", "program": "VASP 6.6.1", "in_general": "The crystal is relaxed with density functional theory in VASP, a plane-wave PAW code, using LAK, a meta-GGA functional, with spin. DFT starts from a learned potential's guess (PET-MAD or PET-OMat) where that lies near the starting structure, and from the starting structure too where the guess goes far. A few collinear magnetic orders are tried wherever a moment survives, and the relaxation keeps the starting symmetry unless such an order lowers it. All this is at 0 K, for perfectly ordered crystals, without zero-point energy, spin–orbit coupling, a Hubbard U or long-range dispersion forces. VASP gives the energies, forces and stresses, and our own optimiser moves the atoms and the cell, with the stress corrected for the finite cutoff."}, "values": {"volume_Å3_per_atom": 8.99, "density_g_per_cm3": 2.59, "formation_energy_eV_per_atom": -2.658, "band_gap_eV": 6.57, "least_direct_gap_eV": 6.73, "magnetic_order": "none"}, "structure": {"cell": {"a": 8.725, "b": 15.291, "c": 4.584}, "sites": [["Be", "8b", 0.173, 0.0526, 0], ["Be", "8b", 0.1741, 0.2797, 0.4947], ["H", "4a", 0, 0.1328, 0.7968], ["H", "4a", 0, 0.2, 0.2839], ["Si", "8b", 0.1749, 0.3857, 0.9963], ["O", "4a", 0, 0.088, 0.9455], ["O", "4a", 0, 0.2441, 0.4349], ["O", "4a", 0, 0.415, 0.9367], ["O", "8b", 0.2075, 0.2912, 0.8434], ["O", "8b", 0.2106, 0.0428, 0.349], ["O", "8b", 0.2109, 0.3753, 0.3423]], "relaxed_in": "LAK", "starting_structure": "a measured one from the Crystallography Open Database", "before_relaxation": {"space_group": "Cmc2_1", "cell": {"a": 8.713, "b": 15.268, "c": 4.568}, "sites": [["Be", "8b", 0.1726, 0.0525, 0], ["Be", "8b", 0.1736, 0.2798, 0.4947], ["H", "4a", 0, 0.1325, 0.7968], ["H", "4a", 0, 0.2006, 0.2641], ["Si", "8b", 0.1749, 0.3859, 0.9978], ["O", "4a", 0, 0.0876, 0.9416], ["O", "4a", 0, 0.2447, 0.4315], ["O", "4a", 0, 0.4153, 0.9354], ["O", "8b", 0.2062, 0.2909, 0.845], ["O", "8b", 0.2095, 0.043, 0.3503], ["O", "8b", 0.2101, 0.3757, 0.3438]]}}, "measured": ["Measured at an unlisted temperature: a = 8.713 Å, b = 15.268 Å and c = 4.568 Å (Downs and Ross, American Mineralogist 72, 979, 1987; COD 9001104). The relaxed volume is 0.6% larger. In the measured cell, the relaxed fractional coordinates put every atom within 0.09 Å of its measured place."], "notes_on_the_results": {"notes": ["Relaxed Be₄Si₂O₇(OH)₂: space group Cmc2_1, 34 atoms in the primitive cell, 8.99 Å³ per atom, 2.59 g/cm³", "Neighbours: Be1 and Be2 have 4 O at 1.62 to 1.66 Å [BeO₄ tetrahedron, angles 106 to 115°]. H1 and H2 have 1 O at 0.97 Å, and face 1 O at 2.31 to 2.38 Å (O–H···O 176 to 179°). Si has 4 O (1 at 1.61, 1 at 1.62 and 2 at 1.63 Å) [SiO₄ tetrahedron]. O1 and O2 have 1 H at 0.97 Å and 2 Be at 1.62 to 1.64 Å (Be–O–Be 136 to 137°). O3 has 2 Si at 1.61 Å (142° apart). O4, O5 and O6 have 1 Si at 1.62 to 1.63 Å and 2 Be at 1.63 to 1.66 Å. The shortest Be–Si distance is 2.80 Å, Be–Be 2.80 Å and Si–Si 3.05 Å.", "Formation energy: −2.658 eV per atom, from hcp Be (space group P6_3/mmc), H₂ molecules, Si (space group Fd-3m) and O₂ molecules.", "Magnetism: no moments survive from a start with parallel spins.", "Band gap (LAK): 6.57 eV, indirect, from a point near k = (0.51, 0.15, 0.39) to Γ. The least direct gap is 6.73 eV, at Γ. Here k is in the reciprocal axes of the conventional cell."]}, "run_times": {"this_calculation": ["The learned potential PET-MAD, first guess at the structure, which DFT may not use (34 atoms): 13 s on 4 vCPUs (AMD EPYC).", "VASP, LAK single point, 2 runs (34 atoms): 6.3 min (16 k-points, spin-polarised, light settings) and 8.1 min (64 k-points) on 4 vCPUs (AMD EPYC).", "The learned potential PET-OMat, finite-difference Hessian to precondition DFT's relaxation (34 atoms): 14 s on 4 vCPUs (AMD EPYC).", "VASP, LAK relaxation (34 atoms, 16 k-points, 6 steps): 6.5 min on 16 vCPUs (AMD EPYC).", "VASP, LAK single point with band energies (34 atoms, 32 k-points, bands at 77 k-points): 10 min on 16 vCPUs (AMD EPYC).", "Together these used 5.4 vCPU-hours."]}}